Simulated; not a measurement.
{"formula": "Ag6ReBr12", "space_group": "R-3", "property": "orbital make-up of the electronic states", "method": {"name": "r²SCAN+rVV10, with Löwdin's projections of the states", "program": "our DFT code", "known_error": "In our tests on 61 crystals, our DFT code and VASP agreed within 0.05 eV on a centre and 1 point on a share nine times in ten, but another choice of orbitals often changes a share by 10 to 60% of itself, and typically moves a centre by 0.1 eV, or by 0.3 for an early metal's d and 0.7 for a metal's p."}, "notes": ["Our DFT code projects the states on free atoms' orbitals, made orthogonal by Löwdin's method, and our own script averages over energy, so counts and shares are approximate.", "A shell's centre is the mean energy of the middle 80% of its filled states, over all its element's atoms, and its marks are the means around their 10% and 90% points. Its count includes its share of the bonds, so a formally empty shell has one too.", "Energies are from the Fermi level, and states are counted down to −12 eV, or −17 for Br 4p. A shell may have gaps between its marks, so its centre is a mean and needn't be a level. Weight in a distant band can pull a mark far out, and the centre too.", "Densities of states are of both spins, and are converged to about 5%, except beside narrow peaks and in dips. Those at the Fermi level are averaged over about 0.1 eV, so beside a steep edge they take in its tail.", "The rest of the states lies in shells that aren't named, such as most elements' outer s, or in no orbital, as between the atoms. Most metals' empty p shells aren't projected on, so their neighbours' counts and shares take in part of that weight.", "These states are calculated without spin–orbit coupling, which would split Br 4p and Re 5d.", "The remaining notes are on the crystal's structure and ground state.", "Without a U, r²SCAN+rVV10 can turn an insulating oxide or halide with moments into a metal.", "The magnetic orders were compared without spin–orbit coupling, which is strong on Re, and can change which is lowest.", "r²SCAN+rVV10 can give a metal moments that are too large, or that the real one lacks, and can choose the wrong order."], "caution": "The crystal's structure or ground state is in some doubt; see the notes after the results.", "values": {"filled_shells": {"Ag 4d": {"electrons_per_atom": 9.8, "centre_eV": -2.79, "lower_mark_eV": -4.1, "upper_mark_eV": -1.3}, "Re 5d": {"electrons_per_atom": 5.2, "centre_eV": -3.27, "lower_mark_eV": -5.0, "upper_mark_eV": -0.5}, "Br 4p": {"electrons_per_atom": 5.4, "centre_eV": -2.72, "lower_mark_eV": -4.7, "upper_mark_eV": -0.7}}, "states_at_the_fermi_level_per_eV_per_atom": 0.37, "mean_states_per_eV_per_atom_in_ranges_from_the_fermi_level": {"−1.5 to 0 eV": 0.95, "−0.3 to 0 eV": 0.64, "0 to 0.3 eV": 0.32, "0 to 1.5 eV": 0.17}, "shares_at_the_fermi_level_percent": {"Br 4p": 60, "Ag 4d": 26, "Re 5d": 12, "the rest": 2}, "states_at_the_fermi_level_per_eV_per_atom_of_its_element": {"Ag 4d": 0.31, "Re 5d": 0.83, "Br 4p": 0.36}}, "structure": {"cell": {"a": 11.925, "c": 12.329}, "sites": [["Ag", "18f", 0.0214, 0.2596, 0.6198], ["Re", "3a", 0, 0, 0], ["Br", "18f", 0.0102, 0.2035, 0.3808], ["Br", "18f", 0.0255, 0.1804, 0.8817]], "relaxed_in": "r²SCAN+rVV10", "starting_structure": "a calculated one from the Alexandria database"}, "ground_state": {"method": "r²SCAN+rVV10", "program": "our DFT code", "energy_above_hull_meV_per_atom": 25, "magnetic_order": "ferromagnetic", "kind_of_order_is_decided_in_this_method": false}, "notes_on_the_results": {"notes": ["Within 1.5 eV of the Fermi level the density of states, per eV and atom and averaged over about 0.1 eV, is highest (1.46) at −1.40 eV. Unaveraged, it is under 0.002, as in a gap or a very light band, from about +0.37 to +1.12 eV.", "The remaining notes are on the crystal's structure and ground state.", "The crystal's relaxation moved far from the starting structure.", "The crystal's strongest bonds, judged by their lengths, formed layers before its relaxation, and now form a three-dimensional network.", "The magnetic order is undecided, since the lowest states are too close to rank with confidence.", "The ground state's Fermi level lies about 0.4 eV below a gap of about 0.8 eV, with 2 holes between them for every 19 atoms."]}, "run_times": {"this_property": ["Our DFT code, r²SCAN+rVV10 single point with density of states (19 atoms, 5×5×5 k-mesh, 9×9×9 k-mesh for the density of states, spin-polarised): 3.5 min on 16 vCPUs (Intel Xeon)."]}}